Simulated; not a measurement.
{"material": "amorphous SiO₂/largely crystalline HfO₂ with an oxide layer of 50% La and 50% Lu, at 10.9×10¹⁴ cations/cm²", "family": "thinner and thicker dipole layers between amorphous silica and largely crystalline hafnia", "design": {"dopant": "La", "codopant": "Lu", "share": 50, "cations": 12}, "added_cations_1e14_per_cm2": {"La": 5.44, "Lu": 5.44}, "method": "Learned potentials made this structure. NEP89 quenched the two films, and PET-MAD relaxed them, and then, with every mass set to 25 u, melted the middle of the stack at 5000 K, held it at 3200 K for 4.5 ps, cooled it to 1400 K in 9 ps and then to 100 K, and relaxed it. r²SCAN at 500 eV (PAW, Γ point, dipole correction) then relaxed it for up to 12 steps, towards 0.12 eV/Å. Atoms tagged 0 stayed where the potentials put them, and those tagged 2 moved as one body. The undoped stacks' and crystalline oxides' values were calculated beforehand in the DFT code, with the same PAW files. A threshold shift is the vacuum step of a blank, which is the same stack with a layer of HfO₂, less this stack's. The blank's layer has as many cations as this one. What HSE06 adds to the blank is taken from a blank with eight. No cell was tested for whether bonds still join the silica to the hafnia.", "check_against_measurements": "At this dose the method failed its check. With La, Al and Y, mean shifts from the blank were 0.37 V off, where predicting no shift gives 0.29, though the three came out in the measured order. From the stack with no layer, which wasn't the check's zero, they were 0.20 V off. The measured values were interpolated or scaled from other doses, and the other elements and quantities are unchecked at this one. Measured with La alone, in other stacks: −55 mV for each 10¹⁴/cm² (Suarez-Segovia et al., IEEE Electron Device Letters), and −0.35 V from a cap of unknown dose (Sato et al., VLSI Symposium 2008). No measured shift was compared for Lu.", "limits": "There is no silicon channel, gate metal or fixed charge, and the layer was put at the interface by hand. The potentials have no explicit long-range electrostatics. PET-MAD's energies favour large dipoles more than r²SCAN's do, so it probably exaggerates differences between layers. The slab's free faces can set its gap. The melt's height is fixed by an assumed volume for each oxide, which the added thickness mostly repeats.", "note": "This is one small glass. Its step scatters from glass to glass by 0.6 to 1.2 V, depending on the layer, so only the mean of many is a prediction. A state's shares are as the DFT code divides it among the atoms, and another division would give other shares.", "zero_of_the_shifts": "The blank only adds HfO₂ to HfO₂, which should shift nothing, yet its vacuum step lies 0.41 ± 0.05 V from that of the stack with no layer, for an unknown cause. So the zero of these shifts is unsure by about that much, and those from the blank were mostly more negative than the measured ones.", "threshold_shift_of_all_cells_V": {"mean": -0.626, "standard_error": 0.07, "cells": 127, "mean_from_the_stack_with_no_layer": -0.213}, "r2SCAN": {"vacuum_step_hafnia_less_silica_eV": -0.438, "slab_gap_eV": 3.474, "highest_filled_state_shares": {"O": 0.9, "Si": 0.01, "Hf": 0.0, "Lu": 0.06, "La": 0.03}, "lowest_empty_state_shares": {"O": 0.33, "Si": 0.04, "Hf": 0.0, "Lu": 0.03, "La": 0.59}, "threshold_shift_V": -0.798, "largest_force_left_eV_per_angstrom": 0.11, "dopants": {"La": {"effective_coordination_number": 4.84, "oxygen_bond_angstrom": 2.411, "share_of_its_oxygens_on_Si": 0.36, "share_of_its_oxygens_on_Hf": 0.44}, "Lu": {"effective_coordination_number": 5.16, "oxygen_bond_angstrom": 2.194, "share_of_its_oxygens_on_Si": 0.46, "share_of_its_oxygens_on_Hf": 0.31}}, "Si_O_Si_bridges": 41, "oxygens_on_one_Si": 14, "O_O_bonds": 0}, "structure_from_the_learned_potentials": {"cell_angstrom": [10.5, 10.5, 31.0], "elements": "O Si O O Si Si O O O O O Si O Si O Si O O Si O O O O Si Si O Si O Si O Si O O O Si Si O O Si O O O Si O Si O Si Si Si O O O Si Si O O O Si O O O O O O O Si O O O O O O O O O Hf Hf O O O O O O O O Hf O O O O O O O Hf O O O O O O Hf Hf O O O O Hf O Hf Hf O O O Hf Hf O O O O Hf O O O Hf O Hf O O O Hf Hf Hf O Hf O Hf O Hf Hf Hf Hf O O Hf O Lu O O O O O La O La Lu La Lu La La O La O O Lu O O O O O Lu O O O Lu", "tags": "100000110010011000101101101111001010101110010001001100001110001000001010212211122222122112221212211112211111122111121221112122222222221111221111111111111111111111111111111111", "positions_angstrom": [[8.569, 9.235, 9.838], [5.124, 1.172, 6.454], [5.323, 3.706, 8.792], [8.865, 1.651, 6.157], [7.66, 2.62, 6.676], [10.136, 1.412, 7.127], [7.432, 2.2, 12.798], [3.565, 0.274, 10.808], [8.237, 4.099, 6.423], [4.528, 6.225, 8.798], [7.948, 7.948, 11.971], [8.641, 9.618, 8.284], [7.549, 8.554, 5.432], [3.571, 0.856, 12.36], [3.688, 2.499, 12.208], [0.167, 6.698, 8.818], [8.772, 8.165, 7.582], [3.753, 8.69, 9.259], [2.734, 9.919, 9.692], [9.89, 0.076, 8.005], [10.247, 4.107, 10.415], [4.559, 0.161, 13.396], [0.75, 8.021, 8.022], [7.176, 7.701, 13.44], [0.523, 1.019, 12.446], [2.434, 0.303, 8.317], [7.325, 8.914, 10.831], [7.423, 8.984, 14.351], [3.598, 4.055, 11.806], [3.27, 4.362, 10.196], [5.025, 7.752, 8.842], [9.002, 6.321, 5.613], [6.117, 1.999, 10.546], [10.246, 2.674, 8.155], [7.405, 1.446, 11.397], [6.013, 2.256, 8.988], [10.131, 10.192, 12.51], [3.163, 4.462, 7.394], [10.064, 2.57, 9.936], [2.577, 4.973, 12.684], [7.011, 10.355, 11.464], [3.552, 1.296, 6.073], [1.809, 5.321, 7.092], [2.034, 0.586, 12.91], [9.44, 5.14, 6.642], [1.423, 5.681, 8.645], [2.34, 0.419, 6.708], [9.575, 5.372, 11.212], [8.935, 7.883, 5.973], [7.305, 10.165, 7.559], [1.527, 9.139, 10.423], [10.224, 5.899, 12.593], [4.047, 4.688, 8.786], [1.264, 8.144, 6.472], [5.156, 1.198, 8.092], [0.493, 4.634, 6.372], [6.117, 8.099, 10.043], [0.338, 1.769, 15.356], [8.702, 1.807, 10.445], [9.471, 5.82, 8.119], [0.996, 1.225, 6.302], [10.416, 8.448, 5.569], [8.032, 5.085, 11.279], [2.024, 6.709, 6.226], [6.22, 2.295, 5.964], [6.49, 9.203, 6.511], [7.465, 2.416, 8.28], [5.609, 8.139, 7.366], [10.131, 6.781, 10.327], [2.268, 9.375, 6.185], [0.62, 1.764, 10.956], [5.518, 10.246, 5.776], [4.38, 5.185, 25.518], [0.95, 0.3, 15.777], [6.864, 10.434, 23.75], [8.339, 3.434, 25.137], [9.473, 7.158, 21.461], [2.627, 7.214, 20.731], [0.196, 7.141, 19.854], [1.614, 3.431, 23.752], [4.382, 8.683, 25.515], [6.861, 3.435, 23.755], [9.586, 3.442, 23.55], [4.382, 1.684, 25.515], [1.904, 7.89, 13.063], [5.749, 5.185, 24.045], [4.339, 10.436, 23.558], [5.724, 6.762, 19.79], [8.296, 1.706, 21.172], [1.614, 6.93, 23.754], [1.94, 1.679, 25.565], [9.634, 1.686, 25.504], [5.457, 1.622, 21.974], [0.501, 5.181, 24.037], [8.303, 8.736, 21.032], [7.194, 8.685, 25.566], [1.939, 5.178, 25.567], [0.235, 1.719, 21.918], [0.294, 8.713, 21.937], [2.408, 10.444, 21.229], [1.54, 5.457, 20.228], [0.504, 8.68, 24.034], [4.336, 6.936, 23.559], [5.66, 5.196, 21.93], [5.222, 8.702, 21.829], [8.068, 6.358, 18.558], [7.17, 1.906, 19.206], [3.45, 2.082, 20.308], [4.489, 10.483, 21.107], [0.504, 1.68, 24.034], [7.195, 1.683, 25.565], [1.276, 9.076, 18.09], [5.779, 0.434, 19.546], [9.282, 10.455, 21.451], [4.622, 3.384, 21.372], [1.94, 8.682, 25.565], [0.67, 3.482, 20.117], [6.863, 6.934, 23.755], [1.617, 10.431, 23.749], [1.691, 8.883, 20.076], [3.652, 9.388, 19.413], [9.596, 5.124, 16.464], [9.632, 5.186, 25.511], [9.497, 3.461, 21.338], [9.634, 8.682, 25.506], [8.34, 6.932, 25.138], [4.334, 3.439, 23.56], [9.587, 6.935, 23.55], [7.192, 5.184, 25.568], [3.085, 3.43, 25.144], [8.34, 10.432, 25.135], [5.751, 1.683, 24.043], [9.59, 10.434, 23.55], [3.086, 10.43, 25.141], [3.308, 4.854, 20.913], [7.094, 5.265, 19.925], [8.639, 3.637, 19.449], [4.51, 6.834, 21.352], [3.086, 6.93, 25.144], [5.752, 8.684, 24.043], [1.523, 1.59, 20.296], [0.324, 5.281, 21.881], [8.44, 0.448, 18.643], [10.212, 10.457, 17.762], [1.197, 5.264, 18.275], [0.206, 8.326, 11.825], [9.189, 8.785, 17.32], [3.411, 9.103, 15.89], [5.973, 3.558, 19.899], [1.084, 3.124, 15.832], [0.123, 10.414, 19.946], [7.152, 1.678, 15.44], [5.681, 0.137, 16.497], [6.979, 8.703, 18.352], [5.364, 9.148, 15.024], [7.245, 5.532, 16.266], [6.858, 4.37, 12.868], [0.817, 5.242, 14.505], [3.718, 7.064, 11.984], [5.516, 7.673, 13.192], [3.574, 0.15, 17.524], [0.037, 1.975, 13.735], [0.87, 7.159, 15.685], [10.326, 6.948, 17.572], [7.567, 6.227, 13.979], [8.365, 5.366, 21.431], [6.959, 2.712, 17.444], [4.994, 4.876, 12.044], [1.171, 1.553, 18.305], [10.465, 3.558, 17.78], [9.514, 1.682, 16.354], [6.162, 7.645, 16.566], [6.626, 3.807, 14.902], [1.649, 8.931, 14.933]]}, "structure_after_r2SCAN": {"cell_angstrom": [10.5, 10.5, 31.0], "elements": "O Si O O Si Si O O O O O Si O Si O Si O O Si O O O O Si Si O Si O Si O Si O O O Si Si O O Si O O O Si O Si O Si Si Si O O O Si Si O O O Si O O O O O O O Si O O O O O O O O O Hf Hf O O O O O O O O Hf O O O O O O O Hf O O O O O O Hf Hf O O O O Hf O Hf Hf O O O Hf Hf O O O O Hf O O O Hf O Hf O O O Hf Hf Hf O Hf O Hf O Hf Hf Hf Hf O O Hf O Lu O O O O O La O La Lu La Lu La La O La O O Lu O O O O O Lu O O O Lu", "tags": "100000110010011000101101101111001010101110010001001100001110001000001010212211122222122112221212211112211111122111121221112122222222221111221111111111111111111111111111111111", "positions_angstrom": [[8.605, 9.268, 9.848], [5.124, 1.172, 6.454], [5.323, 3.706, 8.792], [8.865, 1.651, 6.157], [7.66, 2.62, 6.676], [10.136, 1.412, 7.127], [7.453, 2.36, 12.732], [3.587, 0.354, 10.767], [8.237, 4.099, 6.423], [4.528, 6.225, 8.798], [7.934, 8.043, 11.943], [8.641, 9.618, 8.284], [7.549, 8.554, 5.432], [3.613, 1.066, 12.273], [3.639, 2.697, 12.119], [0.167, 6.698, 8.818], [8.772, 8.165, 7.582], [3.753, 8.69, 9.259], [2.749, 9.951, 9.693], [9.89, 0.076, 8.005], [10.21, 4.123, 10.418], [4.68, 0.519, 13.306], [0.75, 8.021, 8.022], [7.002, 7.838, 13.338], [0.585, 1.184, 12.34], [2.434, 0.303, 8.317], [7.303, 8.987, 10.798], [7.257, 9.087, 14.272], [3.464, 4.239, 11.699], [3.147, 4.336, 10.083], [5.025, 7.752, 8.842], [9.002, 6.321, 5.613], [6.112, 2.045, 10.549], [10.246, 2.674, 8.155], [7.42, 1.525, 11.381], [6.013, 2.256, 8.988], [10.268, 10.316, 12.622], [3.163, 4.462, 7.394], [10.065, 2.602, 9.892], [2.428, 5.172, 12.524], [7.035, 10.434, 11.428], [3.552, 1.296, 6.073], [1.809, 5.321, 7.092], [2.087, 0.75, 12.844], [9.44, 5.14, 6.642], [1.423, 5.681, 8.645], [2.34, 0.419, 6.708], [9.455, 5.396, 11.121], [8.935, 7.883, 5.973], [7.305, 10.165, 7.559], [1.552, 9.166, 10.439], [9.971, 5.949, 12.535], [4.047, 4.688, 8.786], [1.264, 8.144, 6.472], [5.156, 1.198, 8.092], [0.493, 4.634, 6.372], [6.144, 8.17, 9.977], [0.12, 2.267, 15.051], [8.723, 1.819, 10.427], [9.471, 5.82, 8.119], [0.996, 1.225, 6.302], [10.416, 8.448, 5.569], [7.91, 5.167, 11.011], [2.024, 6.709, 6.226], [6.22, 2.295, 5.964], [6.49, 9.203, 6.511], [7.465, 2.416, 8.28], [5.609, 8.139, 7.366], [10.107, 6.803, 10.297], [2.268, 9.375, 6.185], [0.675, 1.75, 10.79], [5.518, 10.246, 5.776], [4.035, 5.96, 25.074], [0.86, 0.892, 15.541], [6.519, 11.209, 23.307], [7.994, 4.209, 24.694], [9.147, 7.891, 21.023], [2.256, 7.915, 20.403], [-0.119, 7.859, 19.417], [1.269, 4.206, 23.308], [4.037, 9.458, 25.071], [6.516, 4.21, 23.311], [9.242, 4.218, 23.106], [4.037, 2.459, 25.071], [1.645, 7.956, 12.976], [5.404, 5.96, 23.601], [3.994, 11.211, 23.114], [5.4, 7.508, 19.391], [7.951, 2.475, 20.844], [1.269, 7.706, 23.31], [1.595, 2.454, 25.121], [9.289, 2.461, 25.06], [5.15, 2.395, 21.533], [0.156, 5.956, 23.593], [7.967, 9.455, 20.603], [6.849, 9.46, 25.122], [1.594, 5.954, 25.123], [-0.093, 2.458, 21.488], [-0.051, 9.451, 21.504], [2.1, 11.165, 20.811], [1.215, 6.177, 19.779], [0.159, 9.455, 23.591], [3.991, 7.711, 23.116], [5.325, 5.962, 21.484], [4.918, 9.457, 21.422], [7.777, 7.036, 18.276], [6.837, 2.585, 18.913], [3.117, 2.816, 19.927], [4.165, 11.233, 20.707], [0.159, 2.455, 23.59], [6.85, 2.458, 25.121], [1.037, 9.821, 17.732], [5.456, 1.131, 19.168], [8.926, 11.192, 20.992], [4.277, 4.136, 20.928], [1.595, 9.457, 25.122], [0.348, 4.207, 19.711], [6.518, 7.709, 23.312], [1.272, 11.206, 23.305], [1.375, 9.582, 19.714], [3.365, 9.997, 19.074], [9.153, 5.62, 16.183], [9.288, 5.961, 25.067], [9.178, 4.207, 20.942], [9.289, 9.458, 25.062], [7.995, 7.707, 24.695], [3.989, 4.214, 23.116], [9.242, 7.71, 23.106], [6.847, 5.959, 25.124], [2.74, 4.205, 24.7], [7.995, 11.207, 24.692], [5.406, 2.458, 23.6], [9.245, 11.21, 23.106], [2.742, 11.205, 24.698], [3.015, 5.604, 20.372], [6.74, 5.992, 19.626], [8.285, 4.372, 19.083], [4.162, 7.613, 20.924], [2.741, 7.705, 24.7], [5.407, 9.459, 23.599], [1.205, 2.303, 19.892], [0.015, 6.033, 21.441], [8.19, 1.191, 18.44], [9.886, 11.098, 17.449], [0.824, 5.936, 17.828], [-0.001, 8.434, 11.727], [8.828, 9.472, 17.079], [3.08, 9.483, 15.467], [5.624, 4.303, 19.443], [0.735, 3.679, 15.531], [-0.16, 11.111, 19.569], [6.786, 1.948, 15.17], [5.452, 0.307, 16.31], [6.571, 9.267, 18.004], [5.112, 9.305, 14.838], [6.779, 5.678, 16.079], [6.68, 4.533, 12.64], [0.674, 5.803, 14.414], [3.492, 7.264, 11.844], [5.373, 7.935, 12.931], [3.136, 0.577, 17.083], [0.036, 2.307, 13.401], [0.305, 7.814, 15.381], [9.774, 7.516, 17.234], [7.267, 6.32, 13.794], [8.041, 6.099, 21.093], [6.701, 3.26, 17.076], [4.837, 5.118, 11.818], [0.822, 2.258, 17.934], [10.111, 4.181, 17.486], [9.218, 2.085, 15.904], [5.741, 7.827, 16.306], [6.084, 3.991, 14.577], [1.255, 9.455, 14.568]]}, "run_times": ["melt and quench of 2 cells with the learned potential PET-MAD, 64 runs (174 atoms): 2,757 to 5,370 s each on 4 vCPUs (AMD EPYC, Intel Xeon).", "r²SCAN relaxation, 128 runs (174 atoms): 119 to 1,285 s each on 16 vCPUs (AMD EPYC, Intel Xeon).", "HSE06 single point, 3 runs (174 atoms): 583 to 1,109 s each on 16 vCPUs (AMD EPYC, Intel Xeon)."]}